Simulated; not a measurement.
{"material": "BeO with Mg on 4.17% of the cation sites, stress-free", "series": ["Wurtzites with 2 Mg on cation sites, in a cell of 48 formula units, stress-free: the host changes", "BeO with n Mg on cation sites, in a cell of 48 formula units, stress-free: the number n changes"], "method": "Plane-wave PAW DFT in our DFT code, with static nuclei, in a neutral periodic cell of 48 formula units, Be46Mg2O48. Structures were searched with the learned potential PET-MAD, which also proposed the steps, and relaxed on r²SCAN+rVV10's forces at the k-point (¼, ¼, ¼). Values in r²SCAN, PBEsol and LDA are each relaxed again in that functional, on its own lattice, and HSE06's are single points on the r²SCAN+rVV10 structures. Energies, gaps and charges are taken on four k-points that include Γ, after a search for lower electronic states, which also tries spin in the main method, and in the others if the gap is narrow. A gap is between the last filled and the first empty level there, a defect's included. The smooth cutoff is centred at 570 eV, or 510 eV in HSE06. The cell's size and c/a are free, and it keeps its hexagonal shape. The cations are in one fixed quasi-random arrangement. Coordinations are Hoppe's effective ones, with their weighted bond lengths. The dopants' and vacancies' sites aren't searched again in the reversed state, so it can differ in energy. Uniform reversal is a climbing elastic band on which the columns of atoms along c are held in step. The atoms are otherwise free. A barrier is its top over the starting state. That top wasn't tested for a second unstable direction, so a lower way may lie beside it. The polarisation is half the charge that a reversal moves along c, by Berry phases. Those phases, and the images' and the reversed state's energies, are at (¼, ¼, ¼). The steepest slope is the field along c at which the band's own path would run downhill throughout. Nothing is relaxed in a field, so it only estimates the intrinsic coercive field. Real films switch by nuclei and moving walls, at lower fields. The free path holds no atoms, and its barrier depends on the cell's size. It was searched with PET-MAD, on which its way between the saddles rests. The other methods have only the saddle that is highest in the main one.", "known_errors": ["The checks against measurements give mean differences, for r²SCAN+rVV10 unless another method is named. Our marks were set beforehand. A value's is in brackets, and changes between compositions or stresses have to be within 50% of their size, with 80% going the right way.", "The polarisation, against the remanent one of AlScN, AlBN, AlYN, AlGdN, GaScN and ZnMgO films: 7% off on 15 values (mark 10%); the changes are 37% off; 6 of 6 go the right way. This met our marks.", "The steepest slope of a uniform reversal's energy against its polarisation, in stress-free cells, against alloy films' coercive fields: 4.0 times as large on 9 values (mark 50%). This missed our marks. In clamped AlScN it's 6 times. Films switch by nuclei and moving walls.", "That slope's relative changes, against those of coercive fields: the changes are 39% off; 12 of 14 go the right way. This met our marks.", "Barriers have no measured values. Other dopants weren't checked, nor the effects of vacancies.", "VASP's r²SCAN+rVV10 differs by 1% on 6 barriers (of 228 meV per formula unit on average).", "In undoped crystals, on 24 barriers (of 409 meV per formula unit on average), the differences from the RPA are 3% for r²SCAN+rVV10, 4% for r²SCAN, 8% for PBEsol, 4% for LDA and 2% for HSE06.", "The free path is searched twice, the second time harder, and the lower sound one is kept. ", "Our DFT code warns that the Berry phases' mesh is coarse, but 2×2×4 k-points changed 7 polarisations by 0.2% at most.", "Another quasi-random arrangement of the dopants changed 12 uniform barriers by 4% on average, and 19 meV per formula unit at most."], "doubts": ["Some of these results are doubtful; see the notes after them."], "starting_state": {"r²SCAN+rVV10": {"a_A": 2.712, "c_A": 4.393, "c_over_a": 1.62, "mean_u": 0.3782, "least_and_most_buckling_of_a_column_A": [0.4, 0.57], "volume_per_cation_site_A3": 14.0, "by_element": {"Be": {"coordination": 4.0, "bond_A": 1.648, "bader_charge_e": 1.76}, "Mg": {"coordination": 4.0, "bond_A": 1.869, "bader_charge_e": 1.73}, "O": {"coordination": 3.9, "bond_A": 1.651, "bader_charge_e": -1.75}}}, "gap_eV": {"r²SCAN+rVV10": 8.13, "HSE06": 9.21}}, "uniform_reversal": {"by the layered hexagonal structure": {"motion": "Each buckled layer flattens, and buckles the other way.", "barrier_meV_per_formula_unit": {"r²SCAN+rVV10": 285.3, "PBEsol": 288.7, "LDA": 321.4, "HSE06": 259.3}, "polarisation_uC_per_cm2": {"r²SCAN+rVV10": 121.6, "r²SCAN": 121.1, "PBEsol": 120.9, "LDA": 123.6}, "steepest_slope_as_a_field_there_and_back_MV_per_cm": {"r²SCAN+rVV10": [50.0, 50.3], "PBEsol": [47.2, 47.0], "LDA": [47.6, 47.5]}, "reversed_state's_energy_meV_per_formula_unit": {"r²SCAN+rVV10": 0.0, "r²SCAN": 0.0, "PBEsol": 0.0, "LDA": 0.0}, "no_field": "In r²SCAN the band takes another way, or is too irregular for one.", "r²SCAN+rVV10": {"anions'_mean_travel_against_the_cations_A": 1.07, "effective_charge_of_an_anion_over_that_travel_e": -1.98, "images": {"charge_switched_uC_per_cm2": [0.0, 3.3, 16.6, 37.1, 63.5, 93.3, 121.7, 150.5, 180.2, 206.4, 226.6, 239.6, 243.1], "energy_meV_per_formula_unit": [0.0, 14.9, 71.5, 156.0, 234.6, 277.7, 285.4, 277.3, 233.3, 154.8, 71.5, 16.2, 0.0], "largest_force_left_eV_per_A": 0.05}}, "top": {"r²SCAN+rVV10": {"a_A": 2.714, "c_A": 5.075, "c_over_a": 1.87, "mean_u": 0.5002, "least_and_most_buckling_of_a_column_A": [0.0, 0.0], "volume_per_cation_site_A3": 16.19, "by_element": {"Be": {"coordination": 3.0, "bond_A": 1.558, "bader_charge_e": 1.76}, "Mg": {"coordination": 3.5, "bond_A": 1.854, "bader_charge_e": 1.74}, "O": {"coordination": 2.9, "bond_A": 1.56, "bader_charge_e": -1.76}}}, "gap_eV": {"r²SCAN+rVV10": 6.55, "HSE06": 7.6}}}}, "lowest_free_path_found": {"search": "PET-MAD relaxed 10 paths, towards 1 reversed state. The one that was kept, by its r²SCAN+rVV10 top, began as the route by the layered hexagonal structure, taken by single columns. It has 21 high summits in PET-MAD, of which r²SCAN+rVV10 refined 1.", "barrier_meV_per_formula_unit": {"r²SCAN+rVV10": 52.3, "r²SCAN": 48.6, "PBEsol": 50.6, "LDA": 56.6, "HSE06": 46.0}, "r²SCAN+rVV10": {"barrier_eV_per_cell": 2.51, "barrier_over_the_lowest_uniform_one": 0.18, "columns_at_the_top": {"under a fifth of the way": 10, "on their way": 1, "over four fifths of the way": 13}}, "top": {"r²SCAN+rVV10": {"a_A": 2.713, "c_A": 4.491, "c_over_a": 1.655, "mean_u": 0.5161, "least_and_most_buckling_of_a_column_A": [-0.6, 0.61], "volume_per_cation_site_A3": 14.31, "by_element": {"Be": {"coordination": 3.9, "bond_A": 1.642, "bader_charge_e": 1.76}, "Mg": {"coordination": 4.0, "bond_A": 1.873, "bader_charge_e": 1.73}, "O": {"coordination": 3.8, "bond_A": 1.645, "bader_charge_e": -1.76}}}, "gap_eV": {"r²SCAN+rVV10": 7.65, "HSE06": 8.72}}}, "changes": {"from": "BeO, stress-free", "the barrier to uniform reversal by the layered hexagonal structure, in meV per formula unit": {"r²SCAN+rVV10": -17.5, "PBEsol": -8.8, "HSE06": -27.4, "methods_agree_on_the_sign": "yes among these, but there is no value in r²SCAN and LDA", "note": "The other case's record lists a doubt on this."}, "the barrier on the lowest free path found, in meV per formula unit": {"r²SCAN+rVV10": -10.0, "r²SCAN": -10.3, "PBEsol": -9.6, "LDA": -9.6, "HSE06": -10.6, "methods_agree_on_the_sign": "yes"}, "the polarisation that reverses by the layered hexagonal structure, in μC/cm²": {"r²SCAN+rVV10": -2.8, "r²SCAN": -2.9, "PBEsol": -2.9, "LDA": -2.9, "methods_agree_on_the_sign": "yes"}}, "r²SCAN+rVV10_structure_at_the_top_by_the_layered_hexagonal_structure": {"cell_A": [[8.142, 0.0, 0.0], [0.0, 9.401, 0.0], [0.0, 0.0, 10.151]], "fractional_positions": {"Be": "0.0017 0.9996 0.9655; 0.1677 0.2489 0.9617; 0.0049 0.1676 0.2162; 0.1666 0.4188 0.2148; 0.9934 0.9995 0.4740; 0.1618 0.2611 0.4782; 0.9994 0.1666 0.7233; 0.1662 0.4178 0.7246; 0.0006 0.5000 0.9657; 0.1674 0.7509 0.9672; 0.0066 0.6671 0.2152; 0.1650 0.9157 0.2339; 0.9951 0.4990 0.4728; 0.1595 0.7411 0.4726; 0.9983 0.6670 0.7234; 0.1643 0.9150 0.7064; 0.3332 0.9997 0.9675; 0.4989 0.2483 0.9636; 0.3289 0.1695 0.2323; 0.4953 0.4057 0.2132; 0.5047 0.2609 0.4759; 0.3336 0.1695 0.7082; 0.5011 0.4184 0.7253; 0.3333 0.4999 0.9655; 0.4976 0.7520 0.9810; 0.3267 0.6672 0.2180; 0.4954 0.9242 0.2319; 0.3333 0.5018 0.4734; 0.5046 0.7424 0.4574; 0.3341 0.6669 0.7211; 0.5024 0.9146 0.7078; 0.6659 0.9997 0.9678; 0.8338 0.2488 0.9644; 0.6667 0.1648 0.2157; 0.8382 0.4055 0.2109; 0.6733 0.9995 0.4712; 0.8334 0.2478 0.4742; 0.6667 0.1668 0.7234; 0.8323 0.4177 0.7272; 0.6664 0.4972 0.9807; 0.8357 0.7516 0.9824; 0.8405 0.9255 0.2165; 0.6711 0.4971 0.4567; 0.8350 0.7510 0.4552; 0.6668 0.6670 0.7215; 0.8326 0.9158 0.7216", "Mg": "0.3332 0.0025 0.4741; 0.6668 0.6642 0.2148", "O": "0.0063 0.0052 0.2193; 0.1667 0.2540 0.2189; 0.0015 0.1669 0.4759; 0.1631 0.4247 0.4744; 0.9993 0.9997 0.7203; 0.1660 0.2507 0.7211; 0.0009 0.1662 0.9638; 0.1671 0.4160 0.9652; 0.9985 0.4998 0.2133; 0.1667 0.7506 0.2206; 0.9937 0.6615 0.4700; 0.1414 0.9020 0.4737; 0.9991 0.5004 0.7254; 0.1664 0.7491 0.7193; 0.0007 0.6669 0.9688; 0.1684 0.9170 0.9670; 0.3284 0.0052 0.2487; 0.4966 0.2421 0.2180; 0.3332 0.1973 0.4775; 0.5034 0.4246 0.4713; 0.3335 0.0000 0.6939; 0.5008 0.2512 0.7216; 0.3331 0.1646 0.9633; 0.4992 0.4154 0.9676; 0.3348 0.4998 0.2162; 0.4747 0.7646 0.2182; 0.3332 0.6674 0.4705; 0.5253 0.9020 0.4712; 0.3335 0.5003 0.7229; 0.5012 0.7490 0.7202; 0.3334 0.6664 0.9688; 0.4989 0.9176 0.9688; 0.6668 0.9993 0.2188; 0.8369 0.2419 0.2149; 0.6652 0.1669 0.4730; 0.8333 0.4127 0.4703; 0.6666 0.0003 0.7203; 0.8329 0.2507 0.7240; 0.6665 0.1664 0.9663; 0.8340 0.4159 0.9681; 0.6668 0.4694 0.2118; 0.8586 0.7647 0.2158; 0.6716 0.6614 0.4405; 0.8333 0.9161 0.4687; 0.6670 0.5020 0.7258; 0.8316 0.7497 0.7220; 0.6665 0.6666 0.9952; 0.8336 0.9176 0.9698"}}, "notes_on_the_results": {"doubts": ["In r²SCAN the band by the layered hexagonal structure settled on another way than in r²SCAN+rVV10, so its top (265.0 meV per formula unit) isn't counted as this route's barrier."]}, "run_times": ["one route's r²SCAN+rVV10 relaxations and elastic bands in our DFT code, with starts and steps from PET-MAD (96 atoms): 673 s on 8 vCPUs (AMD EPYC 9755).", "a search for paths with PET-MAD, and its r²SCAN+rVV10 saddles in our DFT code, 2 runs (96 atoms): 1,990 to 4,037 s each on 16 vCPUs (AMD EPYC 9755, Intel Xeon 6975P-C).", "r²SCAN+rVV10 single points in our DFT code, with a search for lower electronic states and Bader charges (96 atoms): 307 s on 8 vCPUs (AMD EPYC 9755).", "the phases, bands and saddle relaxed again in r²SCAN, in our DFT code, with steps from PET-MAD (96 atoms): 444 s on 8 vCPUs (AMD EPYC 9755).", "r²SCAN single points in our DFT code, with a search for lower electronic states (96 atoms): 49 s on 8 vCPUs (AMD EPYC 9755).", "the phases, bands and saddle relaxed again in PBEsol, in our DFT code, with steps from PET-MAD (96 atoms): 404 s on 8 vCPUs (AMD EPYC 9755).", "PBEsol single points in our DFT code, with a search for lower electronic states (96 atoms): 29 s on 8 vCPUs (AMD EPYC 9755).", "the phases, bands and saddle relaxed again in LDA, in our DFT code, with steps from PET-MAD (96 atoms): 427 s on 8 vCPUs (AMD EPYC 9755).", "LDA single points in our DFT code, with a search for lower electronic states (96 atoms): 30 s on 8 vCPUs (AMD EPYC 9755).", "HSE06 single points in our DFT code, with a search for lower electronic states (96 atoms): 22 s on one H100.", "r²SCAN+rVV10 single points in our DFT code, with a search for lower electronic states and Berry phases (96 atoms): 81 s on 8 vCPUs (AMD EPYC 9755).", "r²SCAN single points in our DFT code, with a search for lower electronic states and Berry phases (96 atoms): 89 s on 8 vCPUs (AMD EPYC 9755).", "PBEsol single points in our DFT code, with a search for lower electronic states and Berry phases (96 atoms): 75 s on 8 vCPUs (AMD EPYC 9755).", "LDA single points in our DFT code, with a search for lower electronic states and Berry phases (96 atoms): 44 s on 8 vCPUs (AMD EPYC 9755)."]}